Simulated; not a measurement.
{"material": "amorphous Sc₀.₇Ga₀.₃O₁.₅ on Si", "family": "amorphous insulators on silicon, germanium and other cubic channels", "design": {"channel": "Si", "host": "Sc", "guest": "Ga", "share": 0.3, "nitrogen": 0}, "what": "one cell of amorphous Sc₀.₇Ga₀.₃O₁.₅", "formula": "Ga13Sc31O66", "method": "Quenched from the melt with the learned potential PET-MAD, which also gave the vibrations, and relaxed with its cell in r²SCAN (our DFT code). The gap with vibrations is from one snapshot, so its difference from the gap at rest is noisy. A gap is at Γ. It passes over one filled level for every 20 anions, and up to as many empty ones that are spread over fewer than ten atoms. Our DFT code is version 0.2.0, and VASP is version 6.6.1, in our patched build r10. PET-MAD gives forces in two ways, as the gradient of its energy and by a quicker direct prediction, which needn't agree with it. This cell was quenched with the gradient, and the glasses in the method's own check against measurements with the direct forces. The optical permittivity is from r²SCAN in VASP.", "check_against_measurements": {"summary": "This method failed its check, against internal photoemission from one group on 12 channels and photoemission from seven groups on silicon. Between channels, a change in the insulator's conduction edge over the channel's valence edge was 0.68 eV off (root mean square), where 0.5 was allowed and predicting no change gives 0.70. A change of insulator was 0.69 eV off for electrons, against 0.64, and 0.87 for holes, against 0.92. Without silica, both were about twice as far off as predicting no change. Against internal photoemission, the conduction edges of insulators other than silica lay 0.5 eV too low on silicon, on average, and 0.5 eV too high on germanium. Barriers for holes were 0.7 eV too high on average, and Al₂O₃'s and HfO₂'s on silicon 0.9 to 2.3 eV too high. Nine of the alloy channels weren't compared, SiGe among them. The channel's gap, which the barrier for electrons subtracts, is unchecked, as are the density, the permittivity and the bonds.", "properties": {}}, "caveats": ["By our own rule, a cell is partly crystallised if its cations' strongest Bragg peak is over half a perfect crystal's. Glassy ones have 0.15 to 0.4 of it, and some lie between.", "The hybrid's gaps of these glasses can miss those of real films by about 2 eV either way. Silica's is 9.9 eV against a measured 8.9 (Afanas'ev and Stesmans, 2000)."], "quench_ps": 14.4, "partly_crystallised": false, "density_g_cm3": 4.074, "optical_permittivity_zz": 3.972, "gap_ev": {"r2scan": 4.215, "hse06": 5.286, "dielectric_dependent_pbe0": 6.046, "dielectric_dependent_pbe0_with_vibrations": 5.83}, "cations": {"Ga": {"anions_around": 4.462, "median_bond_angstrom": 1.888}, "Sc": {"anions_around": 5.774, "median_bond_angstrom": 2.106}}, "largest_force_left_ev_angstrom": 0.04, "structure_from_learned_potential": {"lattice_angstrom": [[11.118, 0.0, 0.0], [0.0, 11.118, 0.0], [0.0, 0.0, 11.118]], "sites_fractional": [["Ga", 0.9395, 0.6118, 0.9608], ["O", 0.0581, 0.1999, 0.4069], ["O", 0.3587, 0.6741, 0.0928], ["Ga", 0.6871, 0.766, 0.5865], ["O", 0.895, 0.2312, 0.8804], ["O", 0.5397, 0.1551, 0.5223], ["O", 0.5306, 0.5499, 0.7113], ["Sc", 0.5792, 0.0247, 0.6506], ["O", 0.4038, 0.9717, 0.6243], ["O", 0.1162, 0.2977, 0.0722], ["O", 0.2288, 0.1498, 0.6163], ["O", 0.9241, 0.9989, 0.449], ["O", 0.7813, 0.5783, 0.2791], ["O", 0.4153, 0.2622, 0.0693], ["Sc", 0.0591, 0.8531, 0.4698], ["Ga", 0.8895, 0.9854, 0.0951], ["Sc", 0.1117, 0.4885, 0.1342], ["O", 0.5446, 0.5465, 0.1639], ["Ga", 0.2099, 0.6263, 0.8734], ["Sc", 0.5896, 0.3514, 0.0824], ["O", 0.0436, 0.6532, 0.0985], ["Ga", 0.0433, 0.8028, 0.1525], ["Sc", 0.7196, 0.199, 0.8226], ["O", 0.777, 0.3138, 0.1614], ["Sc", 0.753, 0.5258, 0.4637], ["O", 0.1911, 0.4993, 0.9756], ["O", 0.2584, 0.469, 0.2429], ["O", 0.9968, 0.2234, 0.6251], ["O", 0.3691, 0.5331, 0.4383], ["Sc", 0.4119, 0.163, 0.2223], ["Sc", 0.2645, 0.3265, 0.9613], ["O", 0.2415, 0.5438, 0.7262], ["O", 0.9275, 0.4664, 0.0636], ["O", 0.6015, 0.6877, 0.4606], ["Sc", 0.1592, 0.0471, 0.0293], ["Ga", 0.5002, 0.578, 0.5409], ["O", 0.9228, 0.5122, 0.5381], ["Sc", 0.483, 0.5905, 0.9853], ["O", 0.0609, 0.6941, 0.8544], ["O", 0.81, 0.3544, 0.3993], ["O", 0.2437, 0.8967, 0.0888], ["Sc", 0.6895, 0.6691, 0.142], ["Ga", 0.0285, 0.205, 0.7866], ["O", 0.5775, 0.7585, 0.0001], ["O", 0.6613, 0.9228, 0.5013], ["Ga", 0.8619, 0.4434, 0.2327], ["Sc", 0.5537, 0.3044, 0.6162], ["Sc", 0.9276, 0.6442, 0.6633], ["Sc", 0.8585, 0.9514, 0.6238], ["O", 0.3653, 0.697, 0.8716], ["Sc", 0.2777, 0.0369, 0.7663], ["O", 0.2915, 0.1365, 0.9235], ["O", 0.1694, 0.4127, 0.5159], ["Sc", 0.4765, 0.1231, 0.9438], ["Sc", 0.2336, 0.609, 0.5595], ["Ga", 0.392, 0.4789, 0.7586], ["O", 0.8537, 0.7889, 0.5198], ["Sc", 0.0518, 0.8773, 0.8152], ["O", 0.3759, 0.7717, 0.3183], ["O", 0.1936, 0.983, 0.4455], ["O", 0.7438, 0.6175, 0.6402], ["O", 0.2279, 0.8685, 0.7738], ["O", 0.487, 0.0119, 0.0998], ["O", 0.0898, 0.7081, 0.5698], ["O", 0.8709, 0.8303, 0.7693], ["O", 0.7003, 0.3419, 0.72], ["O", 0.7308, 0.0532, 0.2569], ["O", 0.5372, 0.1611, 0.7686], ["O", 0.0913, 0.0611, 0.847], ["O", 0.6444, 0.4932, 0.9603], ["O", 0.807, 0.7078, 0.0036], ["O", 0.2302, 0.0978, 0.1954], ["Sc", 0.2639, 0.9172, 0.2786], ["O", 0.9778, 0.1226, 0.1273], ["Sc", 0.5185, 0.8468, 0.3854], ["Sc", 0.799, 0.9102, 0.3615], ["Sc", 0.7109, 0.226, 0.3135], ["O", 0.4092, 0.4331, 0.9126], ["O", 0.8819, 0.5466, 0.8159], ["Sc", 0.3591, 0.0918, 0.4899], ["Sc", 0.1024, 0.2139, 0.2422], ["O", 0.4311, 0.9515, 0.8673], ["O", 0.324, 0.2399, 0.3716], ["O", 0.3802, 0.351, 0.651], ["O", 0.7449, 0.9663, 0.0132], ["O", 0.4244, 0.0053, 0.3418], ["O", 0.6375, 0.2113, 0.9817], ["O", 0.8941, 0.8657, 0.2121], ["Ga", 0.2866, 0.3962, 0.3901], ["Sc", 0.3987, 0.8401, 0.0137], ["O", 0.1579, 0.312, 0.8011], ["O", 0.596, 0.441, 0.5008], ["Sc", 0.9249, 0.2861, 0.0426], ["O", 0.0375, 0.9593, 0.6384], ["Sc", 0.9821, 0.3543, 0.4756], ["O", 0.0201, 0.909, 0.0148], ["Sc", 0.408, 0.8116, 0.7315], ["Ga", 0.0777, 0.0945, 0.5329], ["Sc", 0.7068, 0.5043, 0.7896], ["Ga", 0.6372, 0.9677, 0.1456], ["O", 0.6091, 0.8307, 0.7248], ["O", 0.017, 0.395, 0.2793], ["O", 0.5585, 0.2669, 0.2509], ["O", 0.3843, 0.7056, 0.588], ["Ga", 0.2163, 0.3156, 0.647], ["O", 0.7507, 0.0581, 0.7145], ["O", 0.1162, 0.8104, 0.3005], ["Sc", 0.7228, 0.8244, 0.8908], ["Sc", 0.3894, 0.6034, 0.2473], ["O", 0.64, 0.8277, 0.2444]]}, "structure_after_r2scan": {"lattice_angstrom": [[11.181, -0.018, 0.147], [-0.018, 11.122, 0.235], [0.147, 0.235, 11.007]], "sites_fractional": [["Ga", 0.9379, 0.612, 0.9614], ["O", 0.0801, 0.2097, 0.4156], ["O", 0.3541, 0.6711, 0.0863], ["Ga", 0.6863, 0.7628, 0.5857], ["O", 0.894, 0.2263, 0.8837], ["O", 0.605, 0.17, 0.5138], ["O", 0.5327, 0.545, 0.7005], ["Sc", 0.5851, 0.0312, 0.6445], ["O", 0.4089, 0.9854, 0.6206], ["O", 0.1138, 0.2941, 0.0739], ["O", 0.2193, 0.1485, 0.6208], ["O", 0.9215, 0.0093, 0.4498], ["O", 0.7835, 0.5772, 0.2749], ["O", 0.416, 0.2617, 0.0659], ["Sc", 0.0483, 0.8531, 0.4674], ["Ga", 0.8891, 0.981, 0.0919], ["Sc", 0.1096, 0.4848, 0.1358], ["O", 0.545, 0.5532, 0.1639], ["Ga", 0.2158, 0.6283, 0.8725], ["Sc", 0.5971, 0.3448, 0.0833], ["O", 0.0389, 0.6487, 0.105], ["Ga", 0.0314, 0.7948, 0.1595], ["Sc", 0.7239, 0.1938, 0.8212], ["O", 0.7726, 0.3123, 0.1625], ["Sc", 0.7578, 0.5261, 0.4606], ["O", 0.1897, 0.4976, 0.9741], ["O", 0.2559, 0.467, 0.2454], ["O", 0.9799, 0.2146, 0.6286], ["O", 0.3707, 0.5329, 0.4379], ["Sc", 0.4095, 0.1643, 0.2234], ["Sc", 0.2634, 0.3272, 0.9614], ["O", 0.2502, 0.5544, 0.721], ["O", 0.9285, 0.4639, 0.0601], ["O", 0.6108, 0.6876, 0.4551], ["Sc", 0.1592, 0.049, 0.0311], ["Ga", 0.5041, 0.5767, 0.5313], ["O", 0.9267, 0.5131, 0.533], ["Sc", 0.4863, 0.5903, 0.9831], ["O", 0.0656, 0.6928, 0.8579], ["O", 0.8101, 0.3531, 0.4025], ["O", 0.251, 0.9042, 0.0853], ["Sc", 0.6863, 0.6796, 0.1492], ["Ga", 0.0278, 0.2031, 0.7874], ["O", 0.5781, 0.7592, 0.9995], ["O", 0.6583, 0.9204, 0.5033], ["Ga", 0.8554, 0.4373, 0.2314], ["Sc", 0.5632, 0.3076, 0.6169], ["Sc", 0.93, 0.6425, 0.6589], ["Sc", 0.8569, 0.9489, 0.6307], ["O", 0.371, 0.6992, 0.8662], ["Sc", 0.281, 0.039, 0.7696], ["O", 0.2919, 0.1394, 0.923], ["O", 0.1704, 0.4164, 0.5188], ["Sc", 0.4758, 0.1258, 0.9421], ["Sc", 0.2405, 0.6193, 0.553], ["Ga", 0.3932, 0.4775, 0.7536], ["O", 0.8579, 0.7943, 0.5212], ["Sc", 0.0546, 0.8751, 0.8172], ["O", 0.3755, 0.7707, 0.3089], ["O", 0.1864, 0.9789, 0.4454], ["O", 0.7482, 0.6155, 0.6357], ["O", 0.2312, 0.8708, 0.7716], ["O", 0.4864, 0.0143, 0.1005], ["O", 0.0918, 0.7087, 0.5681], ["O", 0.8738, 0.8238, 0.7723], ["O", 0.7082, 0.3425, 0.7168], ["O", 0.7223, 0.0613, 0.2646], ["O", 0.5416, 0.1663, 0.7606], ["O", 0.0933, 0.0592, 0.8484], ["O", 0.6396, 0.4876, 0.9554], ["O", 0.8066, 0.7091, 0.0049], ["O", 0.2256, 0.0987, 0.2007], ["Sc", 0.2636, 0.9147, 0.2722], ["O", 0.9733, 0.1167, 0.1287], ["Sc", 0.5078, 0.8411, 0.3937], ["Sc", 0.7926, 0.9209, 0.3646], ["Sc", 0.6905, 0.2236, 0.3459], ["O", 0.4052, 0.438, 0.911], ["O", 0.8819, 0.5485, 0.8163], ["Sc", 0.3296, 0.0801, 0.4841], ["Sc", 0.0882, 0.2053, 0.242], ["O", 0.4337, 0.9549, 0.8626], ["O", 0.3381, 0.2402, 0.383], ["O", 0.3826, 0.347, 0.6531], ["O", 0.745, 0.9666, 0.0173], ["O", 0.4195, 0.0024, 0.3456], ["O", 0.6378, 0.2072, 0.9793], ["O", 0.8867, 0.863, 0.2184], ["Ga", 0.2866, 0.393, 0.3937], ["Sc", 0.4031, 0.8396, 0.0117], ["O", 0.1525, 0.3135, 0.7994], ["O", 0.5984, 0.4421, 0.491], ["Sc", 0.92, 0.2848, 0.0444], ["O", 0.0338, 0.9549, 0.6404], ["Sc", 0.9803, 0.3538, 0.4764], ["O", 0.0221, 0.905, 0.0196], ["Sc", 0.4118, 0.8154, 0.725], ["Ga", 0.066, 0.0945, 0.5379], ["Sc", 0.7099, 0.5023, 0.7867], ["Ga", 0.6356, 0.979, 0.1513], ["O", 0.6075, 0.8229, 0.7249], ["O", 0.0101, 0.3867, 0.2767], ["O", 0.5542, 0.2636, 0.2515], ["O", 0.395, 0.722, 0.5693], ["Ga", 0.2205, 0.3148, 0.6467], ["O", 0.7444, 0.0374, 0.7363], ["O", 0.1124, 0.8135, 0.2991], ["Sc", 0.7225, 0.8304, 0.8895], ["Sc", 0.3873, 0.602, 0.2436], ["O", 0.6347, 0.8343, 0.2489]]}, "run_times": ["r²SCAN and HSE06 on the channel's crystal in our DFT code (8 atoms): 26 s on 16 vCPUs (Intel Xeon).", "melt and quench of the insulator on the channel with PET-MAD, 10 runs (229 atoms): 503 to 1,464 s each on 16 vCPUs (AMD EPYC, Intel Xeon).", "r²SCAN relaxation of the stack in our DFT code, 10 runs (229 atoms): 102 to 337 s each on 16 vCPUs (AMD EPYC, Intel Xeon).", "melt, quench and vibrations of the glass with PET-MAD, on its energy's gradient, 6 runs (110 atoms): 4,168 to 4,472 s each on 4 vCPUs (AMD EPYC).", "r²SCAN relaxation of the glass in our DFT code, 6 runs (110 atoms): 102 to 1,292 s each on 16 vCPUs (AMD EPYC, Intel Xeon).", "levels of the glass in our DFT code, once with HSE06 and twice with dielectric-dependent PBE0, 6 runs (110 atoms): 238 to 646 s each on 16 vCPUs (AMD EPYC, Intel Xeon)."]}